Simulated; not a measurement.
{"formula": "Ca2Zn5Ge", "space_group": "Cmcm", "property": "electric field gradients and quadrupole couplings", "method": {"name": "r²SCAN", "program": "dft", "known_error": "In our tests on 74 crystals, 83 quadrupole couplings of various elements lay typically 10% from the measured ones, and within 25% four times in five, though small ones can be far off."}, "notes": ["The gradients are for atoms at rest. Vzz is the tensor's principal value of largest size. A coupling is the size of eQVzz/h, for the isotope's tabulated quadrupole moment Q (Stone, IAEA, INDC(NDS)-0833, 2021). A site's number counts its element's sites in the structure's order."], "caution": "Some of these results are doubtful; see the notes after them.", "values": {"sites": {"Ca1": {"Vzz_1e21_V_per_m2": -1.62, "asymmetry": 0.24, "isotope": "43Ca", "quadrupole_coupling_size_MHz": 1.6, "highest_NQR_line_MHz": 0.34}, "Ca2": {"Vzz_1e21_V_per_m2": -1.02, "asymmetry": 0.03, "isotope": "43Ca", "quadrupole_coupling_size_MHz": 1.01, "highest_NQR_line_MHz": 0.216}, "Zn1": {"Vzz_1e21_V_per_m2": 3.12, "asymmetry": 0.03, "Vzz_axis": "along a", "isotope": "67Zn", "quadrupole_coupling_size_MHz": 9.21, "highest_NQR_line_MHz": 2.76}, "Zn2": {"Vzz_1e21_V_per_m2": 3.13, "asymmetry": 0.43, "Vzz_axis": "towards a neighbouring Zn", "isotope": "67Zn", "quadrupole_coupling_size_MHz": 9.24, "highest_NQR_line_MHz": 2.68}, "Zn3": {"Vzz_1e21_V_per_m2": 3.46, "asymmetry": 0.08, "Vzz_axis": "towards a neighbouring Zn", "isotope": "67Zn", "quadrupole_coupling_size_MHz": 10.2, "highest_NQR_line_MHz": 3.06}, "Ge": {"Vzz_1e21_V_per_m2": -4.57, "asymmetry": 0.35, "isotope": "73Ge", "quadrupole_coupling_size_MHz": 21.6, "highest_NQR_line_MHz": 3.57}}}, "structure": {"cell": {"a": 4.382, "b": 15.811, "c": 8.874}, "sites": [["Ca", "4a", 0, 0, 0], ["Ca", "4c", 0, 0.1978, 0.25], ["Zn", "4c", 0, 0.3997, 0.25], ["Zn", "8f", 0, 0.1863, 0.6093], ["Zn", "8f", 0, 0.3486, 0.5198], ["Ge", "4c", 0, 0.5575, 0.25]], "relaxed_in": "r²SCAN", "starting_structure": "a calculated one from the Alexandria database"}, "ground_state": {"method": "r²SCAN", "program": "dft", "energy_above_hull_meV_per_atom": 38, "magnetic_order": "none"}, "notes_on_the_results": {"notes": ["At Ca1, Ca2 and Ge, a coarser mesh of k-points may change the gradient by up to a quarter, or by 0.04 × 10²¹ V/m² where it is small."]}, "run_times": {"this_property": ["r²SCAN single point with electric field gradients, 2 runs (16 atoms): 16 s (288 k-points) and 26 s (600 k-points) on 16 vCPUs (AMD EPYC)."]}}